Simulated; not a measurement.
{"formula": "NaAgBrCl", "space_group": "P-6m2", "property": "refractive index and optical absorption", "method": {"name": "r²SCAN+rVV10 by independent particles, moved to HSE06's gap, without excitons, local fields, phonons or spin–orbit coupling", "program": "dft", "known_error": "In our tests on 54 crystals with direct gaps over 1.2 eV, it missed the refractive index measured below the gap by 3% on average, while Abbe numbers were about a quarter too high, and absorption near the edge was often only half the measured."}, "notes": ["The onsets share the error of HSE06's gap. In our tests on 80 compounds of Cu or Ag, HSE06 missed the measured gap by 0.35 eV on average, and was usually too narrow.", "The remaining notes are on the crystal's structure and ground state.", "r²SCAN+rVV10 puts Cu's and Ag's filled d levels too high, so such a compound's gap is typically 1 to 2 eV too narrow, and can close."], "caution": "Some of these results are doubtful; see the notes after them.", "structure": {"cell": {"a": 4.666, "c": 5.805}, "sites": [["Na", "1a", 0, 0, 0], ["Ag", "1d", "1/3", "2/3", 0.5], ["Br", "1b", 0, 0, 0.5], ["Cl", "1c", "1/3", "2/3", 0]], "relaxed_in": "r²SCAN+rVV10", "starting_structure": "a calculated one, made by putting other elements into a structure from the Materials Project or the Crystallography Open Database and relaxing it with the learned potential PET-OMat"}, "values": {"refractive_index_at_long_wavelengths": 1.77, "electronic_permittivity": 3.13, "refractive_index_at_589_nm": 1.82, "refractive_index_at_589_nm_by_polarisation": {"across c": 1.83, "along c": 1.79}, "birefringence_at_long_wavelengths": 0.024, "birefringence_at_589_nm": 0.035, "abbe_number": 21, "onset_of_direct_absorption_at_1_per_μm_eV": 3.23, "onset_above_band_gap_eV": 0.16, "onset_of_direct_absorption_at_10_per_μm_eV": 4.72, "direct_absorption_at_589_nm_per_μm": 0, "efficiency_of_an_ideal_solar_cell_0.5_μm_thick_by_direct_absorption_percent": 2.4}, "ground_state": {"method": "r²SCAN+rVV10", "program": "dft", "energy_above_hull_meV_per_atom": 98, "magnetic_order": "none"}, "notes_on_the_results": {"notes": ["Every transition is moved up by 0.97 eV, which makes the least direct gap 3.21 eV, as in HSE06. The band gap in HSE06 is 3.08 eV, and without phonons nothing is absorbed between the two.", "The transition across r²SCAN+rVV10's least direct gap, at Γ, is allowed: its Kane energy 2|p|²/m is 2.65 eV, as a mean over polarisations (4.0 across c and 0.00 along c). That is summed over the 2 transitions within about 0.03 eV of the lowest.", "Some polarisation reaches 1 per μm at 3.22 eV, and at 4.04 eV all of them do, a spread of 0.82 eV. By axis, it is first reached at 3.22 eV across c and 4.04 eV along c.", "Up to 10 eV, the mean ε₂, smoothed by 0.1 eV, has peaks of 2.5 at 6.8 eV and 4.8 at 9.4 eV.", "Sunlight (AM1.5G) offers 1.5 mA/cm² above the band gap of 3.08 eV, of which a film 500 nm thick on a mirror, with no reflection at its front, absorbs 0.9 by direct transitions. With only the radiative loss of a perfect absorber with that gap, a film's efficiency would be 2.4%.", "Spin–orbit coupling, which is left out, narrows the band gap by 0.05 eV, and may move the onsets by as much.", "The remaining notes are on the crystal's structure and ground state.", "The crystal's relaxation began in space group P3m1 with 4 atoms in the primitive cell, and ended within 0.03 Å of the higher symmetry of space group P-6m2."]}, "run_times": {"this_property": ["HSE06 single point with band energies (4 atoms, 100 k-points, bands at 2 k-points): 20 s on 16 vCPUs (Intel Xeon).", "r²SCAN+rVV10 single point with independent-particle optics (4 atoms, 144 k-points, 42 bands, k·p interpolation between the k-points): 31 s on 4 vCPUs (Intel Xeon).", "r²SCAN+rVV10 single point with independent-particle optics (4 atoms, 144 k-points, 1 k-point for the optics, 9 empty bands): 17 s on 4 vCPUs (Intel Xeon).", "Together these used 8.5 vCPU-minutes."]}}